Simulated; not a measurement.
{"fragment": "HCO", "formula": "CHO", "covered_by": "F*, 10 in the cell, or 9.9 a nm²", "face": "Rh(111)", "about": "Part of a network of reactions for the thermal atomic layer deposition of Rh on itself. The slab was cut from the crystal at rev-vdW-DF2's lattice (a = 3.811 Å), and is 6.6 Å thick, with its lowest 50% of atoms held. In rev-vdW-DF2's tests of this slab with Cl, CO and an adatom, a finer k-mesh than the energies' moved an energy of adsorption by up to 0.01 eV (0.6%), a wider cell (where the site was the same) by 0.04 eV (2.1%), and more held layers by 0.06 eV (3.0%), where the percentages are of those energies' mean size. The clean slab has no moment in rev-vdW-DF2, but r²SCAN+rVV10 has a magnetic state that is 3 meV an atom lower, which isn't used.", "method": "Plane-wave PAW DFT in our DFT code. rev-vdW-DF2 made the structures and vibrations, from starts that learned potentials proposed, and r²SCAN+rVV10, optB88-vdW and RPBE are single points on those structures. optB88-vdW is close kin to rev-vdW-DF2, so their agreement shows little. RPBE has no dispersion, so it binds large fragments too weakly, to the slab and to each other. A star marks what is adsorbed. Energies are electronic, with no zero-point energy unless they say so. PET-MAD ran with D3 dispersion. The slab is Rh64, with its lowest 32 atoms held, in a cell of 1.01 nm² by 22.5 Å, with a dipole correction. Its k-mesh is 2×2 shifted for structures and 3×3 shifted for energies, which are extrapolated from a Gaussian smearing of 0.2 eV. Each energy had a search for lower electronic states. rev-vdW-DF2's also tested for a magnet, and the other methods have spin only where it found one. In a bond or a structure the slab's atoms are marked (s) and the layer's (l), and z is from the slab's highest atom under the layer alone. Atoms count as bonded within 1.22 times the sum of their covalent radii plus 0.1 Å, and hollows of different stacking aren't told apart. Wavenumbers are with the slab held still, so by the reduced mass the stretch of a bond to one of its atoms is too low, by up to about half where that atom is much the lighter. The layer is held still too, so the stretch of a heavy atom's bond to one of its light atoms can be several times too low. The layer's copies are spectators, and whatever the equation names is added to them. Every structure has that same count, which stay whole on the slab but are arranged anew, and its energy is taken against the layer alone, as its own search arranged it, which needn't be the lowest way. What is added can squeeze the spectators into the rest of a small cell, which can cost more than on a wide face at this coverage. Only a metal atom that is added, bare or in a complex, may bond to spectators, and not if one of its ligands is their like. Any other bond to one counts as another species, and so as another step. Whether such a layer would form, or last at a process's temperature, isn't tested here.", "the_layer_alone_in_rev-vdW-DF2": {"copies_by_their_bonds": {"F to 2 Rh": 4, "F to 1 Rh": 3, "F to 3 Rh": 3}}, "known_errors": ["Against 9 binding energies of H, O and small molecules on Ru, Rh and Ir, derived from measurements, the mean absolute error was 0.33 eV (29% of the mean size) in rev-vdW-DF2, 0.49 (43%) in r²SCAN+rVV10, 0.33 (29%) in optB88-vdW and 0.29 (25%) in RPBE. In rev-vdW-DF2, all of them were too strong. RPBE's error is mostly that of NH₃ and two alkanes, which it binds too weakly or not at all. In rev-vdW-DF2, 7 differences between them of over 0.2 eV (0.61 on average) were 25% off, and 100% had the right sign. So rev-vdW-DF2 missed our pass mark (0.2 eV and 25%, with differences under 50% off and 85% right in sign). Trends between faces are barely tested. No measured case had a halogen, a precursor or a large ligand, or was on Mo or a compound.", "That check is of clean faces. Among spectators only two values were checked, water's binding among O on Ru and CO's barrier to burning among O on Rh (with 0.44 of a layer, against the measured 0.5), and the mean absolute error was 0.18 eV (20% of the mean size) in rev-vdW-DF2, 0.33 (37%) in r²SCAN+rVV10, 0.18 (21%) in optB88-vdW and 0.27 (30%) in RPBE. These are too few for a pass.", "A lower arrangement may exist. A fragment that is no step's reactant has seldom had such a start.", "Of 161 random states and tops on covered faces, a search twice as long from another seed found one lower by over 0.1 eV for 29 (18%), by 1.12 eV at most, and only a higher one for 25. It found one for 1 of the 2 that had none.", "In 14 random cases with no spin in the narrower cells, VASP's r²SCAN+rVV10 gave the saddles' heights over their two ends within 0.008 eV of this program's on average (1.0% of their mean size), and 0.04 eV at worst."], "search": "The learned potential PET-MAD relaxed 72 starts, and then 32 changes to the lowest. Some were set aside, as it bonded to a spectator (18 starts); a spectator rose out of contact with the slab (5 starts). Another learned potential relaxed the lowest again. DFT relaxed 5 of the proposed structures.", "reaction": "CH4(g) + H2O(g) → HCO* + 2.5 H2(g)", "its_energy_eV": {"covered": {"rev-vdW-DF2": 1.47, "r²SCAN+rVV10": 1.53, "optB88-vdW": 1.39, "RPBE": 2.37, "range": "0.98 eV, 58% of their mean size (0.14 eV without RPBE)", "signs": "agree"}, "clean": {"rev-vdW-DF2": 1.21, "r²SCAN+rVV10": 1.28, "optB88-vdW": 1.18, "RPBE": 1.91}}, "rise_from_the_clean_face_eV": {"rev-vdW-DF2": 0.26, "r²SCAN+rVV10": 0.25, "optB88-vdW": 0.21, "RPBE": 0.46, "range": "0.25 eV, 85% of their mean size (0.05 eV without RPBE)", "signs": "agree"}, "in_rev-vdW-DF2": {"bonded": "C to 1 Rh; O to 1 Rh", "bonded_on_the_clean_face": "C to 2 Rh; O to 1 Rh", "bonds_to_the_slab_Å": {"C1–Rh(s)": [1.97], "O3–Rh(s)": [2.13]}, "own_bonds_Å": {"C1–H2": 1.11, "C1–O3": 1.23}, "bader_charge_e": 0.06, "bader_charges_e": {"C1": 0.83, "H2": 0.19, "O3": -0.97}, "work_function_eV": {"the_layer_alone": 7.8, "with_it": 7.4}, "wavenumbers_cm-1": "172 207 270 343 532 758 1100 1523 2903", "to_the_nearest_spectators_Å": ["C1–F(l) 2.65", "C1–F(l) 2.70", "O3–F(l) 2.87"], "structure_Å": "C1 0.00 0.00 1.88; H2 0.30 0.64 2.74; O3 -0.56 -1.08 2.02; Rh(s) 0.41 0.63 0.07; Rh(s) -0.89 -1.63 -0.02; F(l) -2.54 0.76 1.87; F(l) 2.05 -1.76 1.87; F(l) -2.94 -2.64 1.62"}, "doubts": ["Some of these results are doubtful; see the notes after them."], "notes_on_the_results": {"doubts": ["In rev-vdW-DF2 1 of 3 starts of HCO* on the clean face didn't stay as they were. The lowest of those became CO* + H*, 1.05 eV below the given state, which may be short-lived."]}, "run_times": ["a search for a fragment's layers with the learned potential PET-MAD (88 atoms): 1,709 s on 16 vCPUs (AMD EPYC).", "anneals by molecular dynamics, and relaxations with a learned potential, and not DFT (74 atoms): 104 s on one shared H100.", "relaxations with a learned potential, and not DFT, 2 runs (74 to 77 atoms): 1 s each on one shared H100.", "rev-vdW-DF2 relaxation of a slab in our DFT code, 9 runs (74 to 77 atoms): 43 to 255 s each on 16 vCPUs (AMD EPYC, Intel Xeon).", "rev-vdW-DF2 single point on a slab in our DFT code, with a search for lower electronic states, 4 runs (74 to 77 atoms): 16 to 662 s each on 16 vCPUs (AMD EPYC, Intel Xeon).", "a search for a fragment's poses with the learned potential PET-MAD (67 atoms): 134 s on 16 vCPUs (AMD EPYC).", "a search for a fragment's poses among spectators with the learned potential PET-MAD (77 atoms): 268 s on 16 vCPUs (AMD EPYC).", "r²SCAN+rVV10 single point on a slab in our DFT code, with a search for lower electronic states, 2 runs (74 to 77 atoms): 117 to 336 s each on 16 vCPUs (AMD EPYC, Intel Xeon).", "optB88-vdW single point on a slab in our DFT code, with a search for lower electronic states, 2 runs (74 to 77 atoms): 38 to 76 s each on 16 vCPUs (AMD EPYC, Intel Xeon).", "RPBE single point on a slab in our DFT code, with a search for lower electronic states, 2 runs (74 to 77 atoms): 30 to 43 s each on 16 vCPUs (AMD EPYC).", "rev-vdW-DF2 force constants of an adsorbate by finite differences in our DFT code (77 atoms): 290 s on 16 vCPUs (AMD EPYC)."]}